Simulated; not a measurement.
{"property": "adsorption energy", "adsorbate": "OH", "adsorbate_name": "hydroxyl radical", "adsorbate_formula": "HO", "surface": "bare Ni(111)", "series": ["Adsorption of OHx on bare Ni(111), changing the number of H", "Adsorption of the radicals CH3, NH2, OH and F on bare Ni(111), changing the element", "Adsorption of OH on the close-packed faces of bare metals, changing the metal"], "definition": "The energy of the slab with one adsorbate, less those of the relaxed clean slab and the free adsorbate, so that a negative one means binding. It has no zero-point, thermal or spin–orbit term.", "method": "Plane-wave PAW DFT, with a dipole correction and Gaussian smearing of 0.2 eV, extrapolated to none. r²SCAN+rVV10 relaxed the slabs at a cutoff of 570 eV with a shifted 2×2 mesh, and their energies are single points with a shifted 3×3 mesh. rev-vdW-DF2, vdW-DF2 and RPBE each relaxed the lowest structure and its references again, with no search of its own (so a looser form may be lower in it) and with the slab scaled to its own lattice, at 510 eV (570 for vdW-DF2). The free adsorbate is in a box, at Γ with 0.01 eV of smearing. The DFT code's cutoffs are the middle of a smooth edge, and its single points have its search for lower electronic states. Its runs with the adsorbate are spin-polarised, with a free moment.", "slab": "The slab was cut from the bulk crystal, with 4 atomic layers. The lowest 2 are held at the bulk's places. Its cell has 64 Ni, and one adsorbate on one side, which is 1.20 per nm².", "search": "The learned potential PET-MAD with D3 and another learned potential proposed poses from 208 starts and 24 further moves. DFT took a few steps in 9 trials, and went on to relax 4. The search was for the whole molecule, and didn't look for its reactions, whose products may lie much lower. Starts were put in contact, so a barrier may lie between the gas and a structure here.", "known_errors": "Against 21 measured energies of atoms, CH₃, CO and NO on late transition metals, most at a higher coverage than ours, r²SCAN+rVV10 failed our check. It missed them by 0.55 eV on average (23% of their mean), always binding too strongly, and changes between like cases by 0.14 eV (38%). The other methods' errors in the energies were 20% in rev-vdW-DF2, 8% in vdW-DF2 and 8% in RPBE. For CO and NO alone r²SCAN+rVV10's error was 51%, and it put CO on another site on 4 of 5 metals where it is measured on top. Against the RPA on its own structures, on Cu, Ru, Mo and TiN, r²SCAN+rVV10 bound molecules more strongly by 0.42 eV on average (44%, in 38 cases), and atoms and radicals by 0.45 eV (12%, in 17). rev-vdW-DF2 did so by 21% and 13%. In 70 random cases, two searches that were at least as thorough as this one differed by over 0.05 eV in five (by up to 1.2 eV, or about 50%), and in a sixth only one of them found a minimum with the molecule whole. So a lower structure is missed in a few per cent or more. In 25 cases, 1.3 to 2 times the area moved the energy by 0.02 eV on average (1%), and 0.19 at most. On ten metallic faces two more held layers moved CO's and O's energies by 0.06 eV on average (2%), and by 0.13 at most.", "adsorption_energy_eV": {"r²SCAN+rVV10": -3.61, "rev-vdW-DF2": -3.46, "vdW-DF2": -3.09, "RPBE": -2.86}, "agreement": "The 4 functionals agree on the sign. They span 0.75 eV, or 21% of r²SCAN+rVV10's value.", "in_r²SCAN+rVV10": {"geometry": {"about": "A bond here is a distance within 0.4 Å of the sum of two covalent radii, or 0.3 Å with H.", "binding": "Its O is bonded to 3 Ni of the surface, in a hollow with no atom of the next layer beneath it.", "bonds_to_the_surface": {"adsorbate O to surface Ni": {"ang": [1.95, 1.95, 1.95], "bond_index_ICOBI": [0.23, 0.23, 0.23]}}, "height_of_its_lowest_O_over_the_outermost_Ni_ang": 1.33, "its_most_changed_bonds_free_and_adsorbed_ang": {"O–H": [[0.973, 0.962]]}, "largest_move_in_the_slab_but_for_H_ang": {"Ni": 0.09}, "shortest_distance_to_its_periodic_images_ang": 9.8}, "parts_of_the_energy_eV": {"straining_the_slab": 0.15, "straining_the_adsorbate": 0.01, "joining_the_two_in_those_shapes": -3.77}, "rVV10's_term_within_the_whole_eV": -0.14, "bader_charges_e": {"net_on_the_adsorbate's_atoms": -0.58, "at_its_closest_bonds_before_and_after": {"adsorbate O": [-0.56, -1.19], "surface Ni": [-0.03, 0.2]}}, "dipole_of_the_free_adsorbate_debye": 1.64, "work_function_clean_and_covered_eV": [4.99, 4.49], "d_band_centre_of_the_clean_site_from_the_fermi_level_eV": {"Ni": -1.88}, "moments_muB": {"free_adsorbate": 1.0, "clean_slab": 50.65, "slab_with_the_adsorbate": 50.34, "of_which_on_the_adsorbate_by_hirshfeld": 0.09, "sum_of_the_slab's_atoms'_sizes_clean_and_covered": [50.6, 50.2]}, "vibrations": {"about": "Harmonic and unscaled. The slab is fixed but for atoms bonded to the adsorbate (unless 6.5 or more times as heavy as their partner), so some modes are partly the slab's. The zero-point change is with all of it fixed. The adsorbed list has only modes with over 12% of their kinetic energy on the adsorbate. Modes against the surface are rough, and those under 100 cm⁻¹ aren't listed.", "free_per_cm": [3716], "adsorbed_per_cm": [3785, 539, 534, 466, 333, 327, 212, 165, 165], "change_of_zero_point_energy_on_adsorption_eV": 0.13}, "other_relaxed_structures": [{"binding": "Its O is bonded to 3 Ni of the surface, in a hollow with an atom of the next layer beneath it.", "closest_bonds": ["adsorbate O to surface Ni, 1.96 Å", "adsorbate O to surface Ni, 1.97 Å"], "energy_from_the_same_zero_eV": -3.45}], "structure": {"about": "In Å, from the slab's nearest atom, with z along the outward normal.", "cell_ang": [[9.801, 0.0, 0.0], [-4.901, 8.488, 0.0], [0.0, 0.0, 23.0]], "adsorbate": ["O 1.28 -0.74 1.28", "H 1.27 -0.73 2.24"], "nearest_atoms_of_the_slab": ["Ni 0.00 0.00 0.00", "Ni 1.28 -2.22 0.00", "Ni 2.56 0.00 0.00", "Ni -1.21 -2.18 -0.08", "Ni 1.28 2.14 -0.08", "Ni 3.78 -2.18 -0.08", "Ni 1.28 0.67 -2.04", "Ni 0.06 -1.44 -2.04", "Ni 2.49 -1.44 -2.04", "Ni -1.18 2.10 -0.07"]}}, "as_the_other_functionals_relaxed_it": {"rev-vdW-DF2": {"lattice_longer_by_percent": 0.9, "bond_from_its_O_to_Ni_ang": 1.96}, "vdW-DF2": {"lattice_longer_by_percent": 4.4, "bond_from_its_O_to_Ni_ang": 2.02}, "RPBE": {"lattice_longer_by_percent": 2.5, "bond_from_its_O_to_Ni_ang": 1.99}}, "orbital_levels_from_the_vacuum_eV": {"about": "An empty level within 1.2 eV of the vacuum is left out.", "r²SCAN+rVV10": {"free_adsorbate": {"highest_filled": -7.69, "lowest_empty": -5.34}}}, "runs_below": "They are those on the slab with its adsorbate, and any that ran out of memory. The references' had like inputs, and are left out with their warnings. The first steps were stopped after six on purpose, which the DFT code can call a failure.", "run_times": ["relaxations with a learned potential, and not DFT (66 atoms): 18 s on one shared H100.", "search for poses with the learned potential PET-MAD-S 1.6.0 and D3 (66 atoms): 278 s on 16 vCPUs (Intel Xeon).", "r²SCAN+rVV10 first steps from several poses in the DFT code, 3 runs (66 atoms): 257 to 1,158 s each on 8 vCPUs (AMD EPYC).", "r²SCAN+rVV10 relaxation, 2 runs (66 atoms): 343 to 350 s each on 8 vCPUs (AMD EPYC).", "r²SCAN+rVV10 forces at displaced structures, for vibrations, in the DFT code (66 atoms): 5,546 s on 8 vCPUs (AMD EPYC).", "r²SCAN+rVV10 single point, 2 runs (66 atoms): 477 to 1,057 s each on 16 vCPUs (AMD EPYC).", "rev-vdW-DF2 relaxation (66 atoms): 188 s on 8 vCPUs (AMD EPYC).", "rev-vdW-DF2 single point (66 atoms): 193 s on 16 vCPUs (AMD EPYC).", "vdW-DF2 relaxation (66 atoms): 215 s on 8 vCPUs (AMD EPYC).", "vdW-DF2 single point (66 atoms): 417 s on 16 vCPUs (AMD EPYC).", "RPBE relaxation (66 atoms): 144 s on 8 vCPUs (AMD EPYC).", "RPBE single point (66 atoms): 164 s on 16 vCPUs (AMD EPYC)."]}